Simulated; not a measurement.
{"formula": "ZrWCr", "space_group": "Imma", "property": "relaxed structure and formation energy", "method": {"name": "r²SCAN", "program": "dft", "known_error": "On magnetic metals in our tests, it missed measured formation enthalpies by 0.08 eV per atom and volumes by 2% on average. Its competing phases and elements may have used any of our builds. Put on one zero, their energies agreed within 0.13 meV per atom in nine of ten, but about one magnetic run in fifty ended in another state."}, "notes": ["A learned potential took the relaxation's first steps, and DFT finished it. No distortion of lower symmetry was looked for, except any that an order of spins or orbitals brings, so the crystal may be unstable against one.", "The values with spin–orbit coupling rest on a further run, with no atom moved and the spins started along c. All the others leave it out.", "The hull is built from a list of measured and predicted phases of these elements, in the same method. Most of those were relaxed by a learned potential and then loosely by DFT, which in a few left the potential's cell as it was.", "In our tests the cohesive energies of 22 transition metals missed by 0.4 eV per atom on average, and a compound carries its elements' errors in proportion.", "The states at the Fermi level are averaged over about 0.1 eV.", "The formation energy is relative to ω-Zr (lower in r²SCAN than its usual form), bcc W and antiferromagnetic bcc Cr.", "Our list of phases has no other structure of this formula, so none was compared.", "The relaxed crystal is itself among the listed phases, one from the Materials Project.", "r²SCAN puts the magnetic metals Cr, Fe and Co too low in energy beside many of their compounds, so one that has been made can seem unstable, most of all where that element is among its competing phases. In our tests, the formation energies of CoSb, Co₂P, Zr₂Co, HfCo₂, FeGe, FeSi and Cr₃Si lay about 0.1 to 0.2 eV per atom above measured ones, but those of Pt's alloys with Cr or Fe (CrPt₃, FePt, FePt₃ and Fe₃Pt) lay about as far below.", "r²SCAN can give a metal moments that are too large, or that the real one lacks, and can choose the wrong order."], "values": {"formation_energy_eV_per_atom": 0.026, "energy_above_hull_meV_per_atom": 93, "cohesive_energy_eV_per_atom": 5.69, "band_gap_eV": 0.0, "states_at_fermi_level_per_eV_per_atom": 0.52, "unenhanced_sommerfeld_coefficient_mJ_per_K2_per_mol_of_atoms": 1.22, "density_g_per_cm3": 10.57, "volume_Å3_per_atom": 17.13, "magnetic_order": "antiferromagnetic", "kind_of_order_is_decided_in_this_method": true, "net_moment_μB_per_formula_unit": 0.0, "formation_energy_with_spin_orbit_eV_per_atom": 0.033, "band_gap_with_spin_orbit_eV": 0.0, "states_at_fermi_level_with_spin_orbit_per_eV_per_atom": 0.51, "dimensions_of_bonding": 3, "is_polar": false, "nearest_neighbours_Å": {"Cr–Cr": 2.6, "W–W": 2.63, "Zr–W": 3.06}, "neighbours": {"Zr": "6 W (4 at 3.06 and 2 at 3.11 Å), 6 Cr (4 at 3.08 and 2 at 3.10 Å) and 4 Zr (2 at 3.21 and 2 at 3.23 Å)", "W": "2 W at 2.63 Å, 4 Cr at 2.64 Å and 6 Zr (4 at 3.06 and 2 at 3.11 Å) [icosahedron]", "Cr": "2 Cr at 2.60 Å, 4 W at 2.64 Å and 6 Zr (4 at 3.08 and 2 at 3.10 Å) [icosahedron]"}, "lowest_mixture_of_other_formulas": [{"formula": "ZrW2", "space_group": "Fd-3m", "share_of_atoms": 0.5, "formation_energy_eV_per_atom": -0.135, "structure_is_from": "the Materials Project"}, {"formula": "Cr", "share_of_atoms": 0.333}, {"formula": "Zr", "share_of_atoms": 0.167}], "energy_above_that_mixture_meV_per_atom": 93}, "structure": {"cell": {"a": 5.202, "b": 5.261, "c": 7.511}, "sites": [["Zr", "4e", 0, 0.25, 0.6248], ["W", "4a", 0, 0, 0], ["Cr", "4c", 0.25, 0.25, 0.25]], "relaxed_in": "r²SCAN", "before_relaxation": {"source": "a calculated one from the Materials Project", "space_group": "Imma", "cell": {"a": 5.202, "b": 5.332, "c": 7.371}, "sites": [["Zr", "4e", 0, 0.25, 0.6231], ["W", "4a", 0, 0, 0], ["Cr", "4c", 0.25, 0.25, 0.25]]}}, "run_times": {"relaxation_and_ground_state": ["The learned potential PET-OMat, first guess at the structure, which DFT may not use (6 atoms): 10 s on 4 vCPUs (AMD EPYC).", "r²SCAN single point, 11 runs (6 atoms): from 8 s (432 k-points, light settings) to 20 s (400 k-points, spin-polarised, light settings) on 4 vCPUs (AMD EPYC), summing to 2.8 min.", "r²SCAN single point, 19 runs (spin-polarised): from 10 s (12 atoms, 216 k-points, light settings) to 43 s (24 atoms, 128 k-points, light settings) on 16 vCPUs, summing to 7.2 min.", "r²SCAN relaxation, 2 runs (6 atoms, 7×7×7 k-mesh, 5 steps): 14 to 19 s each on 4 vCPUs (AMD EPYC).", "r²SCAN relaxation, 4 runs (spin-polarised): from 15 s (6 atoms, 7×7×7 k-mesh, 8 steps) to 30 s (12 atoms, 180 k-points, 7 steps) on 16 vCPUs (AMD EPYC), summing to 93 s.", "r²SCAN single point, 2 runs (6 atoms, spin-polarised, light settings): 34 s (400 k-points) and 36 s (432 k-points) on 4 vCPUs (AMD EPYC).", "r²SCAN single point with band energies (12 atoms, 420 k-points, bands at 205 k-points, spin-polarised): 43 s on 16 vCPUs (AMD EPYC).", "r²SCAN single point with density of states (12 atoms, 96 k-points, 768-point k-mesh for the density of states, spin-polarised): 12 s on 16 vCPUs (AMD EPYC).", "r²SCAN+SOC single point with density of states (12 atoms, 96 k-points, 768-point k-mesh for the density of states): 63 s on 16 vCPUs (AMD EPYC).", "Together these used 3.2 vCPU-hours."]}}